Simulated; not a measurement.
{"formula": "B2O3", "space_group": "P2_12_12_1", "property": "refractive index and optical absorption", "method": {"name": "r²SCAN by independent particles, moved to HSE06's gap, without excitons, local fields, phonons or spin–orbit coupling", "program": "dft", "known_error": "In our tests on 54 crystals with direct gaps over 1.2 eV, it missed the refractive index measured below the gap by 3% on average, while Abbe numbers were about a quarter too high, and absorption near the edge was often only half the measured."}, "notes": ["The onsets share the error of HSE06's gap. In our tests on 19 crystals other than halides to which it gave over 6 eV, HSE06 missed the measured gap, mostly an edge of absorption, by 0.65 eV on average, and was usually too narrow.", "The remaining notes are on the crystal's structure and ground state.", "The gap in r²SCAN is typically 20 to 30% too narrow, by our tests."], "caution": "The crystal's structure or ground state is in some doubt; see the notes after the results.", "values": {"refractive_index_at_long_wavelengths": 1.69, "electronic_permittivity": 2.87, "refractive_index_at_589_nm": 1.7, "refractive_index_at_589_nm_by_polarisation": {"along a": 1.7, "along b": 1.7, "along c": 1.71}, "birefringence_at_long_wavelengths": 0.006, "birefringence_at_589_nm": 0.007, "abbe_number": 120, "onset_of_direct_absorption_at_1_per_μm_eV": 10.26, "onset_above_band_gap_eV": 0.16, "onset_of_direct_absorption_at_10_per_μm_eV": 10.8, "direct_absorption_at_589_nm_per_μm": 0, "efficiency_of_an_ideal_solar_cell_0.5_μm_thick_by_direct_absorption_percent": 0.0}, "measured": ["Measured on B2O3 (amorphous, glass): refractive index 1.447 (at 589 nm).", "Measured on B2O3 (B2O3-I (trigonal), P3121): refractive index 1.653 (single crystal, at 589 nm, in the basal plane, immersion).", "Measured on B2O3 (B2O3-I (trigonal), P3121): refractive index 1.632 (single crystal, at 589 nm, along c, immersion).", "Measured on B2O3 (amorphous): refractive index 1.456 (visible light, exact wavelength for index not clear).", "Measured on B2O3 (phase not stated): refractive index 1.648 (at 589 nm, in the basal plane).", "Measured on B2O3 (amorphous): refractive index 1.463 (at 589 nm).", "Measured on B2O3 (phase not stated): refractive index 1.615 (at 589 nm, along c).", "Measured on B2O3 (hexagonal, P3121): size of the birefringence 0.033."], "structure": {"cell": {"a": 4.194, "b": 4.319, "c": 7.913}, "sites": [["B", "4a", 0.0544, 0.0825, 0.0003], ["B", "4a", 0.0903, 0.5746, 0.8312], ["O", "4a", -0.0014, 0.9115, 0.8319], ["O", "4a", 0.0856, 0.4447, 0.3634], ["O", "4a", 0.0891, 0.8931, 0.5336]], "relaxed_in": "r²SCAN", "starting_structure": "a calculated one from the Open Quantum Materials Database"}, "ground_state": {"method": "r²SCAN", "program": "dft", "energy_above_hull_meV_per_atom": 65, "magnetic_order": "none"}, "notes_on_the_results": {"notes": ["Every transition is moved up by 1.14 eV, which makes the least direct gap 10.17 eV, as in HSE06. The band gap in HSE06 is 10.10 eV, and without phonons nothing is absorbed between the two.", "The transition across r²SCAN's least direct gap, at Γ, is weak: its Kane energy 2|p|²/m is 0.78 eV, as a mean over polarisations (2.3 along a, 0.00 along b and 0.00 along c). The first transition at that point whose mean Kane energy is 1 eV or more lies 0.48 eV higher.", "Some polarisation reaches 1 per μm at 10.20 eV, and at 10.40 eV all of them do, a spread of 0.20 eV. By axis, it is first reached at 10.20 eV along a, 10.40 eV along b and 10.30 eV along c.", "Up to 17 eV, the mean ε₂, smoothed by 0.1 eV, has a peak of 3.7 at 13.5 eV.", "The remaining notes are on the crystal's structure and ground state.", "The crystal lies 65 meV per atom above another structure of this formula, a measured one (COD 1510796) in space group P3_121."]}, "run_times": {"this_property": ["HSE06 single point with band energies (20 atoms, 54 k-points, bands at 6 k-points): 13 s on 16 vCPUs (AMD EPYC).", "r²SCAN single point with independent-particle optics (20 atoms, 120 k-points, 60-point k-mesh for the optics, 98 bands, k·p interpolation between the k-points): 30 s on 4 vCPUs (AMD EPYC).", "r²SCAN single point with independent-particle optics (20 atoms, 120 k-points, 1 k-point for the optics, 37 empty bands): 16 s on 4 vCPUs (AMD EPYC).", "Together these used 6.5 vCPU-minutes."]}}